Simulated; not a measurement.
{"formula": "PuIn", "space_group": "P4/mmm", "property": "a calculation that gave no result", "of": {"calculation": "a search for hops corrected by DFT", "settings": {"ion": "In", "by": "vacancy", "directions": 1}}, "method": {"name": "a search for hops corrected by DFT, for the crystal as relaxed in r²SCAN", "program": "UPET 0.3.1, and the DFT code"}, "notes": ["The remaining notes are on the crystal's structure and ground state.", "A partly filled 5f shell has several states in r²SCAN, and a calculation can end in one that is up to 0.1 eV per atom above the lowest, with another gap and another ranking of the magnetic orders. In our tests, r²SCAN's volumes for metals with moments on plutonium ran from 6% too small to 10% too large.", "The ground state's moments on plutonium are the spins alone, without the orbital moments that spin–orbit coupling brings. The real moments on plutonium, and their order, may be quite different, and in many such metals they vanish.", "DFT can miss strong correlation in the 5f bands of plutonium, so the real states at the Fermi level may be quite different.", "r²SCAN can give a metal moments that are too large, or that the real one lacks, and can choose the wrong order."], "structure": {"cell": {"a": 3.256, "c": 4.898}, "sites": [["Pu", "1a", 0, 0, 0], ["In", "1d", 0.5, 0.5, 0.5]], "relaxed_in": "r²SCAN", "starting_structure": "a calculated one from the Materials Project"}, "ground_state": {"method": "r²SCAN", "program": "dft", "energy_above_hull_meV_per_atom": 5, "magnetic_order": "antiferromagnetic"}, "notes_on_the_results": {"notes": ["No barrier is given for In by vacancies, since a calculation of the supercell couldn't be completed. The search ran in the learned potential PET-OMat, in a supercell of 64 atoms that repeats every 13.0 Å, with the crystal's lattice held. The vacancy is neutral, since the crystal is a metal. Energies are counted from the vacancy's lowest form, and the potential's values, in the same supercell, are in brackets. Those values and all of the potential's other figures below come from structures that the potential relaxed and DFT didn't. The hop calculated in r²SCAN is one of 3.26 Å along a, with its saddle at 1.20 eV (0.82). DFT's steps broke off before they had settled the saddle at 1.20 eV, so that energy is only the last step's, and is no result. For the lowest vacancy and the saddle at 1.20 eV, DFT's energy is that of a structure which the potential relaxed and DFT didn't. The potential's own energies, on structures that it relaxed and DFT didn't, give 0.82 eV in this supercell. Taken as they stand, DFT's give a path in the ab plane at 1.20 eV. That figure comes from a run that broke down, so it is no result. In the supercell the potential has 0.82 eV for the saddle that limits its own easiest path, and on the same structures, with no atom moved, a second potential, MACE-MPA-0, has 0.76 eV."]}, "run_times": {"this_calculation": ["The learned potential PET-OMat, relaxations and nudged elastic bands for a vacancy's hops, then single points of the smaller cell in MACE-MPA-0 (63 atoms, at least 3 paths, minima and saddles relaxed again with 319 atoms): 72 s on 16 vCPUs (AMD EPYC).", "The learned potential PET-OMat, finite-difference Hessian to precondition DFT's steps, 2 runs (63 atoms): 26 to 32 s each on 4 vCPUs.", "r²SCAN single point, with its SCF unconverged (63 atoms, 75 k-points, spin-polarised): 68 min on 16 vCPUs (AMD EPYC).", "r²SCAN single point, with its SCF unconverged, 3 runs (63 atoms, 75 k-points, spin-polarised): 54 min to 1.9 h each on 32 vCPUs (AMD EPYC), summing to 3.9 h.", "r²SCAN single point, 2 runs (63 atoms, 75 k-points, spin-polarised): 2.2 to 2.5 h each on 32 vCPUs.", "r²SCAN single point, out of memory, 2 runs (63 atoms, 75 k-points, spin-polarised): 3 to 4 s each on 32 vCPUs (AMD EPYC).", "Together these used 292 vCPU-hours."]}}